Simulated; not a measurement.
{"formula": "C5H8N6OS2", "space_group": "P-1", "property": "band gap", "method": {"name": "HSE06, without phonons or spin–orbit coupling, but for the values that name the coupling", "program": "dft", "known_error": ""}, "notes": ["HSE06's band edges were sought on its k-mesh, at points where the ground state's bands lie at or near their edges, and where its own levels pointed to a narrower gap. So a place that symmetry doesn't fix is usually taken from those bands, and is only rough.", "Coordinates of k are in the reciprocal axes of the conventional cell."], "values": {"band_gap_eV": 3.07, "gap_type": "indirect", "valence_top_at": "near k = (0.2, 0.3, 0.29)", "conduction_bottom_at": "Γ", "least_direct_gap_eV": 3.11, "least_direct_gap_at": "near k = (0.03, 0.34, 0.26)", "band_gap_with_spin_orbit_eV": 3.07}, "structure": {"cell": {"a": 4.608, "b": 7.055, "c": 14.679, "alpha": 97.95, "beta": 91.83, "gamma": 98.35}, "sites": [["C", "2i", 0.0157, 0.2695, 0.1469], ["C", "2i", 0.2139, 0.8061, 0.3082], ["C", "2i", 0.2331, 0.9832, 0.1674], ["C", "2i", 0.3113, 0.8328, 0.2167], ["C", "2i", 0.4295, 0.7221, 0.5148], ["H", "2i", -0.0175, 0.1074, 0.2606], ["H", "2i", 0.0656, 0.7867, 0.9238], ["H", "2i", 0.073, 0.549, 0.4382], ["H", "2i", 0.1468, 0.6515, 0.8192], ["H", "2i", 0.2206, 0.3688, 0.145], ["H", "2i", 0.1837, 0.1196, 0.437], ["H", "2i", 0.2289, 0.161, 0.5571], ["H", "2i", 0.4818, 0.5949, 0.321], ["O", "2i", 0.0233, 0.8954, 0.3434], ["N", "2i", 0.058, 0.112, 0.1969], ["N", "2i", 0.2581, 0.6499, 0.438], ["N", "2i", 0.3105, 0.1774, 0.4945], ["N", "2i", 0.347, 0.6829, 0.3526], ["N", "2i", 0.3551, 0.9803, 0.0859], ["N", "2i", 0.4839, 0.7219, 0.1711], ["S", "2i", 0.3027, 0.6835, 0.6195], ["S", "2i", 0.4557, 0.1995, 0.926]], "relaxed_in": "r²SCAN+rVV10", "starting_structure": "a measured one from the Crystallography Open Database"}, "ground_state": {"method": "r²SCAN+rVV10", "program": "dft", "energy_above_hull_meV_per_atom": 181, "band_gap_eV": 2.27, "magnetic_order": "none"}, "notes_on_the_results": {"notes": ["Spin–orbit coupling doesn't change the gap in r²SCAN on this structure, and so is taken not to change HSE06's.", "The remaining notes are on the crystal's structure and ground state.", "Its volume ends 6% smaller than in the measured structure from which it began. The calculation leaves out thermal and zero-point expansion."]}, "run_times": {"this_property": ["HSE06 single point with band energies (44 atoms, 24 k-points, bands at 6 k-points): 29 s on 32 vCPUs (AMD EPYC).", "r²SCAN single point, 2 runs (44 atoms): 7 s (24 k-points) and 19 s (96 k-points) on 16 vCPUs (AMD EPYC).", "r²SCAN single point with band energies, 3 runs (44 atoms, 24 k-points): from 11 s (bands at 15 k-points) to 27 s (bands at 102 k-points) on 16 vCPUs, summing to 50 s.", "r²SCAN+SOC single point with band energies (44 atoms, 24 k-points, with a search for the band edges over many further k-points): 18 s on 16 vCPUs (Intel Xeon).", "Together these used 41 vCPU-minutes.", "Of these, the runs added for a study of the band edges with spin–orbit coupling (methods run: r²SCAN, r²SCAN+SOC) used 25 vCPU-minutes.", "A calculation may also rest on runs that weren't added for it."]}}